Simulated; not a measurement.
{"formula": "Tl3Sr2PaSe6", "space_group": "C2/m", "property": "band gap", "method": {"name": "HSE06, without phonons or spin–orbit coupling, but for the values that name the coupling", "program": "dft", "known_error": "In our three tests on gaps that end in an empty f level, HSE06 without spin–orbit coupling lay 0 to 1.1 eV above the measured optical gap."}, "notes": ["The change that spin–orbit coupling makes to the gap is from HSE06 made self-consistent with it.", "Coordinates of k are in the reciprocal axes of the conventional cell.", "The remaining notes are on the crystal's structure and ground state.", "Few compounds of Pa have been made, so a missing competing phase is likelier than usual."], "structure": {"cell": {"a": 7.555, "b": 13.004, "c": 7.952, "beta": 108.09}, "sites": [["Tl", "2a", 0, 0, 0], ["Tl", "4g", 0, 0.3299, 0], ["Sr", "4h", 0, 0.1657, 0.5], ["Pa", "2d", 0, 0.5, 0.5], ["Se", "4i", 0.2716, 0, 0.7206], ["Se", "8j", 0.2215, 0.3491, 0.7112]], "relaxed_in": "r²SCAN+rVV10", "starting_structure": "a calculated one from the Alexandria database"}, "values": {"band_gap_eV": 2.17, "gap_type": "indirect", "valence_top_at": "zone-boundary point k = (0, 0, 0.5)", "conduction_bottom_at": "zone-boundary point k = (0.5, 0.5, −0.5)", "least_direct_gap_eV": 2.23, "least_direct_gap_at": "zone-boundary point k = (0, 0, 0.5)", "band_gap_with_spin_orbit_eV": 2.05, "least_direct_gap_with_spin_orbit_eV": 2.11}, "ground_state": {"method": "r²SCAN+rVV10", "program": "dft", "energy_above_hull_meV_per_atom": 0, "band_gap_eV": 1.42, "band_gap_with_spin_orbit_eV": 1.29, "magnetic_order": "none"}, "run_times": {"this_property": ["HSE06 single point with band energies, 2 runs (12 atoms): 47 s (18 k-points, bands at 1 k-point) and 2.8 min (36 k-points, bands at 5 k-points) on 16 vCPUs (AMD EPYC).", "HSE06+SOC single point with band energies (12 atoms, 18 k-points, bands at 1 k-point): 8.0 min on 32 vCPUs (Intel Xeon).", "Together these used 5.2 vCPU-hours."]}}